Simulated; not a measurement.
{"material": "amorphous Ge₃₈Sb₂₆Se₃₆", "family": "infrared chalcogenide glasses", "design": {"base": "Ge", "second": "Sb", "second_percent": 26, "third": "Se", "third_percent": 36, "fourth": null, "fourth_percent": 0}, "nominal_atomic_percent": {"Ge": 38.0, "Sb": 26.0, "Se": 36.0}, "method": "One cell of this glass, which learned potentials quenched from the melt and DFT then relaxed. One cell's values scatter about the glass's. The melts were cooled under a load, which was chosen to bring six trial glasses near their measured densities. So fast a quench leaves more disorder than a real glass has, and the composition may really crystallise or unmix. VASP then calculated the cells in r²SCAN+rVV10 at one k-point, without spin. A cell counts as relaxed if no force is over 0.15 eV/Å. A learned potential proposes how the ions follow a strain or a field, and directions in which it slides are pinned. That can leave one cell's modulus a fifth too high. The moduli are Voigt's averages, an upper bound. Neighbours are counted within 0.4 Å of the sum of their covalent radii but not across four-membered rings, and their means are over the atoms. The mean bond length averages each kind of bond's median. The formation energy is from the elements' crystals and molecules, whose runs had their own cutoff and k-meshes, with no correction. The electrons' responses are plain r²SCAN's. The spectrum is of independent electrons on a finer mesh, with the empty bands raised by HSE06's shift. Tauc's line is fitted where α is 100,000 to 400,000 per cm. The index is at 1550 nm, from that spectrum alone. The index leaves out the defects' absorption, below the Tauc gap or under 0.25 eV in r²SCAN. A nearly gapless cell's index can be a fifth from the others'.", "check_against_measurements": {"summary": "Against measurements on chalcogenide films and glasses, this method's mean error, and its root-mean-square error in a change, were: density 3% low and 4% (32 cases, and 1 with no value); Young's modulus 14% low and 20% (32 cases); index 7% high and 11% (18 cases); dielectric constant κ 4% high and 24% (8 cases, and 2 with no value); Tauc gap 22% low and 29% (27 cases). Over amorphous materials of all sorts, they were 1% high and 2% for 50 bond lengths, and 1% high and 13% for 53 coordination numbers. Between like materials the Tauc gap did no better than predicting no change. There were too few cases to judge dielectric constant κ. No formation energy or thermal conductivity was compared.", "properties": {"density": {"bar": "met", "least_change_taken_as_resolved": "10%"}, "Young's modulus": {"bar": "missed, with an error in a change of 20%, against a bar of 13% and 44% for predicting no change", "least_change_taken_as_resolved": "22%"}, "refractive index": {"bar": "missed, with an error in a change of 11%, against a bar of 3.5% and 22% for predicting no change", "least_change_taken_as_resolved": "13%"}, "mean bond length": {"bar": "missed, with an error in a change of 2.7% among films, against a bar of 2% and 22% for predicting no change", "least_change_taken_as_resolved": "4%"}, "mean coordination number": {"bar": "missed, with an error in a change of 13% (15% among films), against a bar of 10% and 69% for predicting no change", "least_change_taken_as_resolved": "17%"}}, "failed": {"Tauc gap, between like materials": "an error in a change of 29%, against a bar of 9% and 24% for predicting no change"}}, "atoms_in_the_cell": {"Ge": 38, "Sb": 26, "Se": 36}, "density_g_per_cm3": 5.141, "youngs_modulus_gpa": 32.668, "mean_coordination": 3.04, "mean_bond_length_angstrom": 2.569, "formation_energy_ev_per_atom": -0.037, "bulk_modulus_gpa": 24.972, "shear_modulus_gpa": 12.741, "failures": [], "structure_from_the_learned_potential": {"cubic_cell_side_angstrom": 14.136, "positions_angstrom": {"Ge": [[3.441, 7.119, 11.032], [1.533, 12.41, 6.144], [7.523, 3.604, 9.924], [10.727, 12.983, 10.849], [10.08, 10.732, 6.786], [8.849, 5.379, 13.024], [2.898, 13.394, 7.968], [3.081, 11.706, 9.826], [8.702, 10.787, 1.345], [6.826, 0.609, 8.205], [1.09, 10.269, 10.578], [0.887, 5.855, 3.757], [12.827, 5.201, 2.645], [6.18, 10.176, 11.51], [11.789, 7.971, 4.765], [7.823, 0.73, 2.657], [10.103, 1.627, 8.538], [4.681, 9.812, 13.42], [1.835, 5.992, 7.867], [3.461, 7.67, 13.462], [9.263, 4.14, 2.396], [14.095, 2.253, 7.759], [8.983, 0.02, 7.006], [2.364, 4.931, 5.618], [4.163, 6.597, 5.285], [2.33, 4.885, 1.854], [3.04, 11.68, 13.313], [10.625, 5.216, 11.236], [10.527, 12.59, 1.45], [7.859, 7.268, 0.307], [12.394, 1.372, 9.283], [2.248, 11.484, 2.537], [6.222, 10.461, 1.079], [5.755, 12.906, 1.407], [7.312, 7.889, 4.752], [9.274, 9.959, 12.191], [3.959, 7.836, 3.079], [2.022, 2.432, 13.929]], "Sb": [[2.507, 1.893, 8.443], [13.507, 13.677, 5.269], [5.667, 3.338, 13.85], [8.949, 1.663, 10.994], [12.721, 3.456, 11.025], [0.895, 8.106, 0.021], [12.828, 1.479, 1.046], [13.2, 10.51, 8.791], [6.431, 5.142, 11.799], [12.593, 10.98, 2.103], [0.639, 9.902, 6.42], [12.252, 10.586, 5.09], [12.314, 7.707, 8.774], [5.19, 7.177, 8.97], [0.094, 2.283, 5.102], [13.235, 4.697, 8.468], [4.666, 6.047, 1.088], [0.115, 13.188, 2.574], [0.503, 10.858, 13.246], [2.949, 2.303, 5.578], [3.592, 4.83, 9.661], [1.343, 8.46, 2.912], [8.014, 11.382, 5.253], [10.547, 3.984, 7.355], [12.618, 4.378, 0.084], [9.592, 8.398, 7.957]], "Se": [[9.705, 7.068, 5.717], [6.74, 0.366, 10.596], [13.074, 13.462, 10.274], [8.363, 6.316, 2.484], [3.418, 13.245, 11.586], [3.394, 13.281, 0.98], [0.389, 0.888, 13.284], [13.401, 6.773, 5.94], [5.125, 13.498, 7.041], [6.414, 2.995, 7.918], [7.789, 11.797, 12.348], [9.184, 5.317, 9.199], [11.381, 10.718, 11.533], [3.376, 8.029, 7.195], [11.601, 7.371, 11.332], [7.247, 0.362, 0.352], [9.856, 8.964, 0.177], [5.244, 10.685, 9.404], [9.248, 9.854, 3.467], [6.281, 5.838, 5.87], [11.22, 3.756, 3.726], [5.941, 13.788, 3.614], [3.805, 2.314, 12.408], [7.845, 8.482, 10.994], [9.928, 13.936, 3.344], [2.706, 2.478, 2.064], [7.55, 2.903, 3.503], [9.515, 3.386, 0.139], [11.094, 0.016, 13.83], [1.291, 7.896, 10.362], [11.896, 7.403, 2.465], [5.313, 9.835, 3.2], [3.297, 12.158, 4.582], [9.54, 12.268, 8.56], [6.803, 9.515, 6.594], [1.14, 4.719, 13.764]]}}, "structure_relaxed_by_dft": {"cubic_cell_side_angstrom": 14.148, "positions_angstrom": {"Ge": [[3.455, 7.269, 11.011], [1.569, 12.395, 6.171], [7.49, 3.622, 9.829], [10.695, 13.005, 10.937], [10.106, 10.776, 6.756], [8.571, 5.404, 12.962], [2.985, 13.351, 7.961], [3.117, 11.684, 9.826], [8.708, 10.766, 1.323], [6.85, 0.568, 8.158], [1.053, 10.331, 10.543], [0.998, 5.81, 3.766], [12.946, 5.164, 2.659], [6.193, 10.159, 11.523], [11.836, 7.924, 4.738], [7.802, 0.777, 2.702], [10.193, 1.562, 8.528], [4.775, 9.77, 13.493], [1.71, 6.255, 7.876], [3.538, 7.639, 13.482], [9.254, 4.189, 2.335], [0.104, 2.22, 7.949], [9.018, 14.12, 7.01], [2.417, 5.009, 5.72], [4.192, 6.705, 5.269], [2.387, 4.822, 1.827], [3.125, 11.644, 13.328], [10.459, 5.291, 11.272], [10.482, 12.593, 1.48], [7.731, 7.275, 0.357], [12.479, 1.281, 9.379], [2.144, 11.425, 2.551], [6.216, 10.523, 1.182], [5.755, 12.941, 1.465], [7.374, 7.964, 4.801], [9.287, 9.914, 12.201], [4.078, 7.791, 2.96], [1.933, 2.358, 13.882]], "Sb": [[2.713, 1.847, 8.475], [13.555, 13.739, 5.41], [5.451, 3.257, 13.467], [8.95, 1.709, 10.939], [12.55, 3.481, 11.095], [0.952, 8.101, 0.013], [12.728, 1.508, 1.134], [13.182, 10.578, 8.719], [6.214, 5.195, 11.536], [12.634, 11.035, 2.135], [0.652, 9.883, 6.39], [12.281, 10.554, 5.033], [12.4, 7.728, 8.803], [5.209, 7.217, 8.941], [0.088, 2.343, 5.268], [13.282, 4.642, 8.587], [4.768, 5.823, 0.897], [0.117, 13.265, 2.696], [0.573, 10.867, 13.274], [2.976, 2.355, 5.56], [3.453, 4.961, 9.676], [1.415, 8.466, 2.919], [8.04, 11.51, 5.203], [10.649, 3.927, 7.366], [12.666, 4.368, 0.101], [9.698, 8.439, 7.956]], "Se": [[9.765, 7.061, 5.746], [6.846, 0.269, 10.54], [13.091, 13.426, 10.475], [8.407, 6.383, 2.503], [3.443, 13.219, 11.602], [3.429, 13.27, 0.938], [0.264, 0.802, 13.389], [13.432, 6.843, 6.055], [5.2, 13.411, 6.991], [6.396, 2.95, 7.822], [7.8, 11.764, 12.421], [9.181, 5.315, 9.089], [11.38, 10.747, 11.572], [3.405, 8.17, 7.23], [11.429, 7.445, 11.378], [7.292, 0.322, 0.414], [9.832, 8.921, 0.184], [5.314, 10.736, 9.406], [9.314, 9.922, 3.487], [6.324, 5.973, 5.977], [11.246, 3.715, 3.641], [5.903, 13.846, 3.665], [3.459, 2.263, 12.115], [7.842, 8.443, 11.007], [9.922, 13.977, 3.36], [2.696, 2.406, 2.004], [7.582, 2.968, 3.543], [9.293, 3.425, 0.066], [11.009, 0.006, 13.879], [1.216, 7.964, 10.46], [11.974, 7.345, 2.429], [5.439, 9.829, 3.309], [3.302, 11.982, 4.577], [9.529, 12.239, 8.593], [6.879, 9.638, 6.602], [1.132, 4.704, 13.752]]}}, "run_times": ["melt and quench on a learned NEP in LAMMPS, and an anneal on PET-MAD-S 1.6, 6 runs (100 atoms): 1,080 to 1,693 s each on 4 vCPUs (AMD EPYC).", "r²SCAN+rVV10 relaxation in VASP, 6 runs (100 atoms): 407 to 1,393 s each on 16 vCPUs (AMD EPYC, Intel Xeon).", "r²SCAN response to a field in VASP, 2 runs (100 atoms): 3,451 to 6,307 s each on 16 vCPUs (AMD EPYC).", "r²SCAN+rVV10 force constants in VASP (100 atoms): 397 s on 16 vCPUs (AMD EPYC).", "r²SCAN+rVV10 elastic constants in VASP, 6 runs (100 atoms): 704 to 1,231 s each on 16 vCPUs (AMD EPYC, Intel Xeon).", "HSE06 levels in VASP, 4 runs (100 atoms): 147 to 278 s each on 16 vCPUs (AMD EPYC, Intel Xeon).", "r²SCAN optical spectrum in VASP, 4 runs (100 atoms): 374 to 662 s each on 16 vCPUs (AMD EPYC, Intel Xeon).", "r²SCAN response to a field in VASP, with no result, 2 runs: 89 to 120 s each on 16 vCPUs (AMD EPYC, Intel Xeon)."]}